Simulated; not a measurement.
{"formula": "DyCoGe", "space_group": "Pnma", "property": "magnetic moments under pressure", "method": {"name": "r²SCAN, from cells of slightly less and more volume with the shape and atoms relaxed, at 0 K", "program": "our DFT code", "known_error": "In our tests of r²SCAN on three strongly magnetic metals, the net moment's fall with pressure was within 12% of the measured one in two of them, but three times too small in YFe₂, and in 29 crystals whose d ln m/d ln V was 1 or more, another meta-GGA found no magnetic order in half, and typically differed by a factor of two in the rest; none of those tests used our PAW files with 4f in the core."}, "notes": ["The remaining notes are on the crystal's structure and ground state.", "A real form can lie above another if it is made at high pressure or temperature. DFT can also misrank two forms, as r²SCAN puts rutile above anatase, and hcp Co above bcc.", "Dy is calculated as trivalent, with its 4f electrons held in the core, so their moment and levels are left out. Its PAW file is pslibrary's, regenerated with an added f projector that was set by agreement with VASP.", "r²SCAN puts the magnetic metals Cr, Fe and Co too low in energy beside many of their compounds, so one that has been made can seem unstable, most of all where that element is among its competing phases.", "A non-collinear magnetic order, of which none was calculated, may be lower.", "r²SCAN can give a metal moments that are too large, or that the real one lacks, and can choose the wrong order."], "caution": "The crystal's structure or ground state is in some doubt; see the notes after the results.", "structure": {"cell": {"a": 6.965, "b": 4.243, "c": 7.167}, "sites": [["Dy", "4c", 0.0151, 0.25, 0.2013], ["Co", "4c", 0.3458, 0.25, 0.9374], ["Ge", "4c", 0.204, 0.25, 0.6014]], "relaxed_in": "r²SCAN", "starting_structure": "a calculated one from the Materials Project"}, "values": {"log_moment_slope_with_log_volume": 2.38, "hydrostatic_bulk_modulus_GPa": 93.6}, "ground_state": {"method": "r²SCAN", "program": "our DFT code", "energy_above_hull_meV_per_atom": 17, "magnetic_order_without_4f_moments": "antiferromagnetic"}, "notes_on_the_results": {"notes": ["With 2% less and more volume (steps of 0.02 in ln V), and the shape and atoms relaxed, in the same magnetic order, the pressure changes by +1.94 and −1.80 GPa, which is a bulk modulus of 93.6 GPa. Each 1% of volume changes a by 0.31%, b by 0.24% and c by 0.45%.", "The integral of the spin density's size, which is 0.55 μB per atom, changes by −5.00% when squeezed and by +4.50% when stretched, so d ln m/d ln V is 2.38.", "The remaining notes are on the crystal's structure and ground state.", "The crystal lies 17 meV per atom above another structure of this formula, one built by analogy with a form of CeCoGe, in space group P4/nmm.", "In its magnetic order, a distortion strains the crystal by up to 0.4% and shifts atoms by up to 0.02 Å, which is averaged out in the structure that is given."]}, "run_times": {"this_property": ["Our DFT code, r²SCAN relaxation in a fixed cell, 9 runs (24 atoms, 200 k-points, spin-polarised): from 70 s (1 step) to 3.5 min (5 steps) on 16 vCPUs (AMD EPYC), summing to 22 min."]}}